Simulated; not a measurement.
{"material": "amorphous Hf₅₁Si₃₈Al₁₁ oxide", "nominal_atomic_percent": {"Al": 3.74, "Hf": 17.32, "O": 66.04, "Si": 12.9}, "how_its_cells_were_made": "The learned potential PET-MAD-S 1.6 cooled 6 melts of about 101 atoms (starting temperature 4100 to 4500 K) at 91 to 99 K/ps, with its pressure corrected to DFT's, to 45% of their starting temperature, and then to 300 K in a few ps. VASP, in r²SCAN+rVV10 without spin, then relaxed each glass's atoms and volume at 0 K. Springs kept the hot anions from pairing. So fast a quench leaves more disorder than a real glass has, and the composition may really crystallise or unmix.", "cell": "Number 2 of 6. One cell's values scatter about the glass's.", "atoms_in_the_cell": {"Al": 4, "Hf": 18, "O": 68, "Si": 13}, "structure": {"method": "A learned potential's quench, last relaxed in r²SCAN+rVV10 by our DFT code.", "cubic_cell_side_angstrom": 10.932, "positions_angstrom": {"Al": [[6.43, 9.03, 9.54], [6.78, 0.54, 0.78], [10.76, 5.03, 2.34], [2.18, 1.77, 8.35]], "Hf": [[8.91, 4.29, 4.67], [0.4, 8.53, 1.36], [4.73, 2.74, 9.79], [2.5, 3.61, 2.83], [6.27, 7.82, 1.38], [7.72, 3.85, 9.69], [10.24, 1.49, 9.3], [2.7, 9.26, 5.35], [10.46, 9.63, 6.12], [5.31, 6.96, 5.74], [10.62, 4.98, 7.96], [5.47, 6.05, 8.96], [5.23, 10.09, 3.59], [6.22, 2.11, 3.22], [8.58, 7.75, 3.77], [1.4, 0.54, 3.19], [8.15, 6.85, 7.14], [1.65, 6.14, 5.29]], "O": [[6.35, 1.88, 10.66], [2.08, 8.55, 8.46], [5.71, 4.45, 10.17], [0.92, 8.12, 5.73], [9.15, 8.19, 5.77], [0.28, 4.52, 5.84], [6.01, 0.72, 4.52], [1.16, 5.15, 3.51], [3.74, 1.0, 8.96], [3.3, 10.4, 6.89], [0.77, 4.77, 9.67], [5.06, 2.84, 5.94], [5.71, 0.54, 7.23], [9.52, 8.08, 10.65], [7.97, 8.85, 8.66], [3.26, 7.32, 6.49], [5.53, 0.52, 2.01], [3.43, 3.23, 7.96], [3.16, 3.55, 10.73], [1.98, 7.37, 1.32], [7.38, 5.37, 8.49], [9.32, 10.75, 10.01], [8.58, 5.28, 10.79], [1.09, 3.98, 1.27], [10.55, 6.35, 1.2], [6.1, 7.46, 10.31], [6.17, 7.42, 7.55], [3.52, 6.47, 9.08], [4.71, 3.52, 2.78], [6.87, 8.83, 3.11], [9.42, 2.38, 0.1], [5.03, 5.68, 4.29], [9.11, 10.84, 5.12], [2.94, 4.49, 5.52], [9.97, 2.44, 5.35], [6.79, 9.78, 0.21], [1.01, 10.6, 5.12], [7.89, 1.53, 1.99], [4.83, 8.8, 5.1], [9.52, 5.88, 3.66], [4.42, 8.19, 2.16], [4.98, 9.62, 8.88], [1.48, 2.52, 4.36], [1.48, 9.84, 2.22], [9.69, 0.71, 7.42], [7.25, 3.63, 3.96], [9.67, 3.57, 2.56], [2.57, 1.81, 2.19], [7.66, 2.03, 6.2], [3.3, 10.54, 3.9], [10.09, 8.64, 2.98], [1.16, 2.29, 9.85], [9.42, 3.26, 8.61], [6.28, 2.83, 8.27], [8.17, 7.21, 1.65], [3.51, 5.6, 2.27], [7.25, 6.73, 5.21], [10.52, 9.18, 8.29], [2.65, 7.46, 3.96], [1.06, 2.38, 7.1], [9.78, 6.63, 8.32], [4.92, 5.24, 7.06], [1.41, 6.06, 7.43], [1.15, 0.23, 8.55], [10.58, 1.13, 2.29], [0.78, 9.51, 10.57], [8.9, 5.07, 6.47], [6.05, 5.85, 1.83]], "Si": [[6.17, 2.03, 6.86], [9.14, 6.63, 0.48], [4.03, 3.95, 6.6], [2.56, 7.08, 7.98], [9.03, 1.21, 6.03], [9.32, 9.23, 9.46], [4.43, 10.78, 7.96], [1.54, 3.74, 10.63], [0.63, 2.92, 5.67], [5.02, 5.15, 2.8], [9.46, 2.14, 1.74], [1.05, 9.62, 9.03], [3.11, 7.23, 2.41]]}}, "density": {"method": "The volume that VASP's r²SCAN+rVV10 gave after the learned potential's quench.", "known_error": "It was 4% from the measured density (root mean square) in 45 oxide glasses and dense films.", "g_per_cm3": 6.07}, "thermal_conductivity": {"method": "Calculated by the harmonic theory of Allen and Feldman, in r²SCAN+rVV10 without spin, by our plane-wave PAW DFT code. That relaxed the cell's atoms again at its volume, to 0.003 eV/Å, and found its force constants by perturbation theory, at 500 eV and Γ. They were interpolated to 4×4×4 wavevectors, with the long-ranged forces of the Born charges. A mode's diffusivity sums its couplings to the others by the heat flux, and we gave that sum's delta function a Gaussian's standard deviation of 1.3 meV, which is four spacings of the lower half of the modes. The modes have Bose–Einstein statistics, and the structure is frozen at every temperature. Anharmonicity, the long free paths of sound waves, any electrons' heat and a film's interfaces are left out.", "known_error": "It usually reads low, and it failed its check on films. For about 55 bulk oxide glasses at room temperature, it gave a median 0.8 of the measured value, and 0.65 to 1.1 for eight in ten. About a quarter of those were measured as diffusivities, which we multiplied by our own heat capacities. For 19 oxide and nitride films the median was 0.8 too, but that range was 0.5 to 1.6, and it predicted the changes between one laboratory's films no better than assuming none. In–Zn and In–Ga–Zn oxides read 0.45 to 0.75, and no oxide of Hf or Zr could be checked. Other temperatures are nearly unchecked, and the cold values can be much lower still, as Si₃N₄'s was at 100 K.", "at_300_k_w_per_m_k": 0.713, "along_x_y_and_z_at_300_k_w_per_m_k": [0.772, 0.756, 0.612], "by_temperature_w_per_m_k": {"100 K": 0.344, "150 K": 0.48, "200 K": 0.582, "250 K": 0.657, "300 K": 0.713, "400 K": 0.788, "500 K": 0.832, "600 K": 0.86}}, "dielectric_response": {"method": "Perturbation theory in r²SCAN+rVV10 by our DFT code, on a shifted 2×2×2 mesh, with the ions' part from the harmonic modes at Γ. One soft mode can dominate that part in a cell.", "known_error": "These weren't themselves checked against measurements. In 356 oxide cells both constants were a median 2% above those of a method in VASP, whose static constant erred by about 25% against measured oxides. That one was 1.6 to 1.8 times too high for five of nine films with much La or Zr, and only 0.4 to 0.6 of the four highest measured constants, those of Nb₂O₅, SrTa₂O₆, LaLuO₃ and a bismuth borate.", "electronic_dielectric_constant": 3.36, "static_dielectric_constant": 11.4, "mean_born_charges_e": {"Al": 2.97, "Hf": 4.77, "O": -2.11, "Si": 3.51}}, "run_times": ["r²SCAN+rVV10 relaxation, perturbation theory with a field and Allen–Feldman sums in our DFT code (103 atoms): 1,371 s on 16 vCPUs (Intel Xeon)."]}